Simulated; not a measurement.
{"formula": "Y2Si2O7", "space_group": "P2_1/m", "property": "spin–orbit splittings at the band edges", "method": {"name": "r²SCAN with spin–orbit coupling", "program": "dft", "known_error": "In our tests on 11 semiconductors with no atom heavier than tellurium, r²SCAN's split-off energies were typically 5% under the measured ones (in Carrier and Wei, arXiv:cond-mat/0403409), while its gaps are usually too narrow, and its spin splittings have had only one test against measurement (Sakano et al., arXiv:1205.3005)."}, "notes": ["The bands, and so the gap, were made self-consistent with spin–orbit coupling, with no atom moved.", "The crystal has an inversion, which with time reversal keeps every level twofold, so no band's spins are split.", "Coordinates of k are in the reciprocal axes of the conventional cell.", "The remaining notes are on the crystal's structure and ground state.", "A real form can lie above another if it is made at high pressure or temperature. DFT can also misrank two forms, as r²SCAN puts rutile above anatase, and hcp Co above bcc.", "The gap in r²SCAN is typically 20 to 30% too narrow, by our tests."], "caution": "The crystal's structure or ground state is in some doubt; see the notes after the results.", "structure": {"cell": {"a": 5.038, "b": 8.074, "c": 7.342, "beta": 108.82}, "sites": [["Y", "4f", 0.2296, 0.008, 0.2521], ["Si", "2e", 0.1532, 0.25, 0.5731], ["Si", "2e", 0.7131, 0.25, 0.1325], ["O", "2e", 0.428, 0.25, 0.1856], ["O", "2e", 0.9287, 0.25, 0.6871], ["O", "2e", 0.9897, 0.25, 0.3354], ["O", "4f", 0.2173, 0.5847, 0.9664], ["O", "4f", 0.3304, 0.0805, 0.5934]], "relaxed_in": "r²SCAN", "starting_structure": "a calculated one from the Materials Project"}, "values": {"r²SCAN_gap_without_the_coupling_eV": 6.0, "r²SCAN_gap_with_the_coupling_eV": 6.0, "valence_top_at": "zone-boundary point k = (0.5, 0, 0)", "conduction_bottom_at": "Γ", "valence_spin_splitting_meV": 0, "valence_spin_splitting_coefficient_α_eV_Å": 0, "conduction_spin_splitting_meV": 0, "conduction_spin_splitting_coefficient_α_eV_Å": 0}, "ground_state": {"method": "r²SCAN", "program": "dft", "energy_above_hull_meV_per_atom": 6, "magnetic_order": "none"}, "notes_on_the_results": {"notes": ["Without the coupling, neither edge is a threefold level that lies clear of the other bands, so no split-off energy is given.", "The remaining notes are on the crystal's structure and ground state.", "The crystal lies 6 meV per atom above another structure of this formula, a measured one (COD 2013549) in space group C2/m."]}, "run_times": {"this_property": ["r²SCAN+SOC single point with band energies (22 atoms, 36 k-points, with a search for the band edges): 5.8 min on 16 vCPUs (AMD EPYC)."]}}